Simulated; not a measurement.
{"formula": "KCaF3", "space_group": "Pnma", "property": "point defect", "of": {"defect": "Ca on K's site"}, "method": {"name": "r²SCAN supercell at one k-point, searched from several starting structures in PBEsol, corrected for its size, and set against HSE06's band edges", "program": "VASP 6.6.1, with our DFT code for the band edges and the permittivity, and pydefect 0.10.1 for the correction"}, "notes": ["Charges from +1 to −1 were calculated, in a supercell of 80 atoms whose images lie 12.2 Å apart. There, at one mean-value k-point, away from Γ, VASP relaxed eleven defect structures with PBEsol, and then, with r²SCAN, the best at each charge that the defect held. A relaxation stops, often at its first step in the second functional, once it is predicted to gain under 4 meV more in the first or 8 meV in the second, and that gain is counted. One that runs out of steps may have up to 50 meV left. The size correction (after Kumagai and Oba) uses a static permittivity of 7.2 to 10.0 by axis.", "The remaining notes are on the crystal's structure and ground state.", "The gap of a halide in r²SCAN is typically 25 to 35% too narrow, by our tests."], "caution": "Some of these results are doubtful; see the notes after them.", "structure": {"cell": {"a": 6.227, "b": 8.697, "c": 6.113}, "sites": [["K", "4c", 0.0422, 0.25, 0.4891], ["Ca", "4a", 0, 0, 0], ["F", "4c", 0.4719, 0.25, 0.5831], ["F", "8d", 0.2096, 0.5443, 0.708]], "relaxed_in": "r²SCAN", "starting_structure": "a calculated one from the Materials Project"}, "values": {"host_band_gap_eV": 8.96, "stable_charges": [1, 0], "further_charges_may_be_stable": true, "transition_levels": [{"charges": "+1/0", "above_valence_band_eV": null, "below_conduction_band_eV": null}], "formation_energy_with_fermi_level_at_valence_band_top_eV": {"+1": -6.51, "0": null, "-1": 10.57}, "formation_energy_with_fermi_level_in_mid_gap_eV": -2.03, "growth_for_these_energies": {"favours_the_defect": "most", "chemical_potentials_from_elements_at_0_K_eV": {"Ca": -1.02, "K": 0.0}, "in_equilibrium_with": ["elemental K", "solid CaF₂ from the Materials Project", "solid KF from the Materials Project"]}, "opposite_growth": {"chemical_potentials_from_elements_at_0_K_eV": {"Ca": -10.55, "K": -4.77}, "in_equilibrium_with": ["F₂ gas at 1000 K and 1 bar", "solid CaF₂ from the Materials Project", "solid KF from the Materials Project"], "adds_to_formation_energy_eV": 4.77}, "unpaired_electrons": {"+1": 0, "0": 1}}, "ground_state": {"method": "r²SCAN", "program": "our DFT code", "energy_above_hull_meV_per_atom": 1, "magnetic_order": "none"}, "notes_on_the_results": {"notes": ["Aligned by the mean electrostatic potential, HSE06's valence-band top lies 1.04 eV below r²SCAN's, and its conduction-band bottom 0.26 eV above r²SCAN's, whose gap is 7.66 eV with the supercell's settings. Unless it is said below, a deep level stays put while those edges move, so its depth changes by that edge's shift.", "It isn't known whether the defect can turn negative.", "At a charge of +1, it has 8 F at 2.33 to 2.88 Å, where K had 8 F at 2.65 to 3.07 Å. At a charge of 0 the defect has the localised electron. 42% of its orbital is on one Ca, with 13% on one K and 17% in all on two more Ca, up to 4.4 Å away. The first Ca's 8 bonds to F, of 2.33 to 2.88 Å, change by between −0.01 and +0.61 Å. The Ca moves 0.34 Å relative to those neighbours.", "At a charge of −1 it or the atoms near it can rearrange, but the best such structure that was found misses being stable by 0.11 eV where it comes nearest: it has 4 F at 2.29 to 2.44 Å, where K had 8 F at 2.65 to 3.07 Å (of which 5 F are now 3.74 to 4.48 Å away), and lies 0.9 Å off the site, and one F atom has moved 0.9 Å away from the defect's site.", "These energies put the crystal 1 meV per atom above its competing phases of other formulas, which is within the functional's error, so it is taken as level with them, which narrows the chemical potentials' range or fixes them.", "The following capture's numbers are only for information, and aren't settled, since the energy of one of its two charges isn't. At a charge of 0 the defect can capture a hole from the valence-band top, which frees 8.01 eV. The atoms then move, by 6.4 amu^½ Å in mass-weighted distance, and give 2.25 eV to phonons, so the emission peaks at 5.76 eV. Of that relaxation, 0.63 eV is the correction for the cell's size, mostly for the ions' polarisation beyond it. The motion and its forces are only those within the cell. By the forces that set off that motion, the phonons' mean energy is 33 meV, and so the Huang–Rhys factor is 68. That makes the band 0.64 eV wide at half its height in the cold, and 0.86 eV at 300 K. The two states' parabolas cross 3.7 eV up, which is the classical barrier to capture without light. Any error in HSE06's gap passes into these energies.", "At a charge of 0 the electron is loosely trapped. In our tests such ones came out up to 1.1 eV deeper than in HSE06, so that charge's energy and levels aren't settled.", "These numbers aren't settled, and are only for information. With the Fermi level at the valence-band top, the formation energy came out at 1.50 eV at a charge of 0. A localised carrier's energy is from an orbital of the distorted cell without it, and moves with its band edge from r²SCAN to HSE06. Counted from the valence-band top, the runs put the level (+1/0) at 8.01 eV.", "F₂ is taken as no richer than at 1000 K and 1 bar, and all else is at 0 K. With the Fermi level less than 6.51 eV above the valence-band top its energy is below zero, so it would form until it had pushed the Fermi level back.", "Only the nearest neighbours are listed, so longer bonds may be left out. HSE06 often makes so wide a gap too narrow, by a few tenths of an eV or, in the widest, by over 2 eV, so levels may lie further from one edge or both than is given, and one just inside the true gap may be missed. The edges' error also passes into the formation energies of charged states, and of those with a shallow or localised carrier.", "The remaining notes are on the crystal's structure and ground state.", "Learned potentials relaxed some other structures of this formula and put them higher, and DFT didn't calculate them, so one may still be lower."], "on_the_method": {"known_error": "This sort of defect wasn't checked systematically, but donors' levels deeper than 0.1 eV were 0.4 eV from measured ones on average, and anion vacancies' 0.6 eV; formation energies were 0.5 eV off for Schottky and Frenkel pairs, nearly all in halides, and a like calculation of neutral oxygen vacancies was 0.8 eV off."}}, "run_times": {"this_property": ["Our DFT code, r²SCAN single point (20 atoms, 36 k-points): 8 s on 4 vCPUs (AMD EPYC).", "Our DFT code, HSE06 single point with band energies (20 atoms, 3×3×3 k-mesh, bands at 2 k-points): 80 s on 16 vCPUs (AMD EPYC).", "Our DFT code, r²SCAN single point with band energies (20 atoms, 64 k-points, bands at 4 k-points): 18 s on 4 vCPUs (AMD EPYC).", "Our DFT code, r²SCAN DFPT Γ-point phonons, permittivity and Born charges with their ground state (20 atoms, 36 k-points, further k-points of its own for the field's response): 34 s on 16 vCPUs (AMD EPYC).", "pydefect, finite-size charge corrections, 13 runs: 2 to 3 s each on 4 vCPUs, summing to 29 s.", "Its runs, timed or not, include those on the perfect crystal, and any on an element, but not those behind its hull of competing phases."]}}